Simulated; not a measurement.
{"formula": "ScRh6SiP3", "space_group": "P-6", "property": "plasma frequency and Fermi velocity", "method": {"name": "r²SCAN", "program": "The DFT code and BoltzTraP2 26.3.1", "known_error": "In our tests on 28 metals, its plasma frequencies missed the measured ones by 13% in the median and were mostly too high, most of all in the magnets Fe and FeSn, at 1.7 and 2.6 times the measured."}, "notes": ["BoltzTraP2 interpolated the bands from 180 irreducible k-points. The sums over the Fermi surface are at 300 K, without spin–orbit coupling. The plasma frequency is Drude's, unscreened. All electrons are taken to have one mean free path λ, which isn't calculated. Correlations that make electrons heavier are left out."], "structure": {"cell": {"a": 6.978, "c": 3.659}, "sites": [["Sc", "1a", 0, 0, 0], ["Rh", "3j", 0.4996, 0.0713, 0], ["Rh", "3k", 0.1745, 0.7853, 0.5], ["Si", "1c", "1/3", "2/3", 0], ["P", "3k", 0.3678, 0.1726, 0.5]], "relaxed_in": "r²SCAN", "starting_structure": "a calculated one, made by putting other elements into a structure from the Materials Project or the Crystallography Open Database and relaxing it with the learned potential PET-OMat"}, "values": {"plasma_frequency_eV": 2.23, "rms_fermi_velocity_1e5_m_per_s": 2.07, "resistivity_times_mean_free_path_1e-16_ohm_m2": 23.3, "lowest_plasma_frequency_eV": 2.0, "highest_plasma_frequency_eV": 2.62, "resistivity_times_mean_free_path_along_best_axis_1e-16_ohm_m2": 19.0, "resistivity_times_mean_free_path_along_worst_axis_1e-16_ohm_m2": 26.2}, "ground_state": {"method": "r²SCAN", "program": "dft", "energy_above_hull_meV_per_atom": 5, "magnetic_order": "none"}, "notes_on_the_results": {"notes": ["The plasma frequency is 2.00 eV in the ab plane and 2.62 along c, with a root mean square of 2.23. On their own k-mesh, these sums have 0.62 states per eV and atom at the Fermi level.", "The resistivity times λ is 26.2 × 10⁻¹⁶ Ω m² in the ab plane and 19.0 along c, with a harmonic mean of 23.3."]}, "run_times": {"this_property": ["r²SCAN single point with band energies (11 atoms, 396 k-points, bands at 63 k-points): 27 s on 4 vCPUs (AMD EPYC).", "r²SCAN single point with band energies, 2 runs (11 atoms, 396 k-points): 11 s (bands at 180 k-points) and 24 s (bands at 320 k-points) on 16 vCPUs (AMD EPYC).", "BoltzTraP2, band interpolation and Boltzmann transport, 2 runs (11 atoms, 4 bands): 3 s (63 irreducible k-points) and 3 s (180 irreducible k-points) on 4 vCPUs (AMD EPYC).", "Together these used 12 vCPU-minutes."]}}